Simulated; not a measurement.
{"title": "A matched pair for the selective deposition of TaN: Ta(NtBu)(NMe₂)₃, with SiMe₃(NMe₂) as the inhibitor, on Ru(0001) and on SiO₂", "precursor": "Ta(NtBu)(NMe₂)₃ [(tert-butylimido)tris(dimethylamido)tantalum]", "inhibitor": "SiMe₃(NMe₂) [(dimethylamino)trimethylsilane]", "co-reactant": "NH₃ [ammonia]", "series": ["Selective deposition: Ta(NtBu)(NMe₂)₃ [(tert-butylimido)tris(dimethylamido)tantalum], after SiMe₃(NMe₂) [(dimethylamino)trimethylsilane], on two surfaces. The first is each member in turn, and the second is amorphous SiO₂ with 4.1 OH per nm²", "Selective deposition: each precursor, after SiMe₃(NMe₂) [(dimethylamino)trimethylsilane], on two surfaces. The first is bare Ru(0001), and the second is amorphous SiO₂ with 4.1 OH per nm²"], "method": "Plane-wave PAW DFT, on periodic slabs. Learned potentials quenched any glass and proposed the poses and paths, and r²SCAN+rVV10 refined the lowest, so it gives the structures, bond lengths and charges. The other functionals' energies are single points on those structures, with hybrids only where the slab has a gap. A lower pose or path may exist, and only a few sorts of first reaction were searched. On a layer those were up to three sorts at what is left of the surface, and one attack on the inhibitor.", "known_errors": "Such calculations failed our test of whether they predict a measured selectivity. A kinetic rule, which we fixed beforehand, turned their energies into a call of growth on one surface, on the other, or with no selectivity. It was right for 22 of 50 published cases (44%), where always saying “no selectivity” is right for 25. Of the 25 selective cases it got 6 and had 3 backwards, and it called 9 of the other 25 selective. Where all the functionals agreed it was right for 19 of 38. On 24 further cases it got 11, as does that same guess. This tests the slabs, the energies and that rule together, and says nothing of any one energy's accuracy. The simpler comparisons of rates that are given here weren't tested themselves, and neither they nor the methods' agreement should be read as a forecast of whether or where a film grows. Each surface is one small, ideal patch, which is taken to stay as it is. A rate is that of the most reactive site that was found, however scarce, so a face with few such sites can seem as reactive as one with many. Steps, grain boundaries, dirt, later reactions, the precursor's decomposition in the gas and the growth of nuclei are left out, so a ratio of first steps' rates isn't a film's selectivity. This method's transition states missed our check against measurements: r²SCAN+rVV10 put 18 of 19, mostly of small molecules on silicon and metals, lower against the gas than experiments do, and was off by 0.38 eV on average (76% of their mean size, or 3.7 decades in a rate at 250 °C), and rev-vdW-DF2 by 0.30 eV (59%). A second check judged r²SCAN+rVV10's mean errors by pass marks that we fixed beforehand. Its measurements are mostly of small molecules, and its desorptions mostly of weakly bound ones, near 200 K. The 55 free-energy barriers to desorption from metals were 22% off, mostly too high, which passes, but is no better than guessing one value for all (rev-vdW-DF2 was 30% off, mostly too low, and misses). Without Au and Ag r²SCAN+rVV10's error is 32%, which would miss. The 31 on bare oxides and graphite were 18% off, which passes (rev-vdW-DF2 was 29% off, and misses). The 20 prefactors of desorption were 1.5 decades off, mostly too high, which only just passes, but is no better than guessing one value for all. The 16 free-energy barriers to a first reaction on metals were 26% off, mostly too low, which misses (rev-vdW-DF2 was 26% off, mostly too low, and misses). The 14 free-energy barriers to a layer's decomposition on metals were 51% off, mostly too high, which misses, and is no better than guessing one value for all (rev-vdW-DF2 was 50% off, and misses). The worst was four times too high, in a perfect layer that left its fragments no free site, and 3 more layers gave no value. The 10 chances that a precursor reacts at a collision were 4.2 decades off, too high in 8, which misses, and is no better than guessing one value for all (rev-vdW-DF2 was 4.0 decades off, too high in 8, and misses). About half of those references are our estimates from the dose that saturates a face, whereas the calculation is for its best site. The 12 chances that H₂ or CH₄ reacts at a collision with a metal were 1.6 decades off, too high in 12, which passes (rev-vdW-DF2 was 1.0 decades off, too high in 10, and passes). The 43 full layers' densities were 27% off, which misses. On metals the outcome was right for 42 of 43 molecules that react on heating, and 18 of 27 that leave whole, which misses. Another 5 of its slowest cases hadn't ended. No rate was checked for a precursor of Mo, Ru or Hf, on a native oxide, or for any precursor on a layer. The SiO₂ slab isn't in its lowest form. The values here count from the slab as it was prepared, unless they say otherwise.", "definitions": "Energies are electronic ones, in eV, with no zero-point term. A binding energy, a top and a reaction energy count from the surface and the molecule apart, and are negative where they lie lower. A reaction's top is its highest saddle, or what stands in for one, and its products may lie higher still. Its barrier is that top above the whole molecule's bound state, as it's given. No barrier was searched between that state and the gas or a path's start, so the desorption barrier is taken as the binding's size. A reaction's values are those of the site where its path was followed, and its product may lie lower at another. A table of the fastest reaction's rates takes each method's own fastest at each temperature. But on a layer each reaction's way in from the gas was followed too, and gives the top where it's the harder step. A layer's loss counts from the intact layer, with any co-reactant apart. It's that of one of the better-held molecules, so a weaker one may go sooner, and the last ones later. A method that has no value for it is given r²SCAN+rVV10's in the fates. Those and the uptakes are a freshly dosed layer's, before any co-reactant. A star marks what is bound to the surface, and ·H a molecule or ligand that has taken up a hydrogen.", "rates": {"about": "Rates are by transition-state theory, from each named method's energies on r²SCAN+rVV10's structures, with a value for each temperature. The spread is the range of the methods' logarithms. rev-vdW-DF2 and optB88-vdW are close kin, so their agreement shows little. Gases are ideal, with their translation, rigid rotation, symmetry number and spin. Calculated vibrations are r²SCAN+rVV10's harmonic ones, of the whole molecule and of the surface's light atoms that it engages. A small imaginary one counts as real, and any under 50 cm⁻¹ is raised to that. Estimated vibrations come from a rule of ours, which turns a gas's rigid motions into soft vibrations and is fitted to calculated ones, so their prefactors are only typical ones. On 919 calculated states, most of them outside that fit, it misses the free energy's thermal part by 12% on average (about 13-fold in a rate at 280 °C), and by far more with bulky ligands, so it's shifted to match a like calculated state where there is one. For a bulky precursor that is bonded or reacting on an insulator's layer, that shift instead comes from fits of ours to how tightly its structure is held, made on about 4,000 calculated states. With each face left out in turn, they miss those states' thermal part by 5% on average (about threefold in a rate at 250 °C). They're less sure in the most crowded states, and at a top that is no saddle. On a conductor's layer the same fits are used, and are less sure, since they were made on insulators. They're corrected there by half of their mean miss on the clean face, for that precursor or else for others. Every site is taken to cover 0.2 nm², to match the calculated one, to ignore its neighbours and to trap each molecule that strikes it while it's empty. Desorption follows from that by detailed balance. “At once” marks a constant over kT/h, about 10¹³ s⁻¹, where this theory fails and no spread is given. A reaction's rate is how fast an unreacted site is converted for good, if that were its only reaction. A product can fall back until its by-product leaves, or until a further step uses it up, which is assumed to take a second. Only the time that a site spends unreacted is counted, so a rate can exceed that step's. A reaction with no barrier, whose product lies below the bound molecule, is taken straight from the gas, with no wait as that molecule, so its rate is an upper limit. A layer's group that leaves as a molecule counts as lost only once it's in the gas. An H atom that splits off an arriving molecule on a metal is assumed not to return. The rate includes the wait for a molecule, so it can't exceed the collisions, and methods that all reach that limit may still differ on the barrier. Tunnelling, other conformers and a weakly bound molecule's free gliding are left out, so the spread isn't the whole error. These are single steps on an ideal face, and not rates of growth.", "celsius": [150, 250, 350], "pressures_Pa": {"inhibitor": 100, "co-reactant": 100}}, "surfaces": {"Ru(0001)": {"is": "bare Ru(0001)", "work_function_eV": {"r²SCAN+rVV10": 5.15}}, "SiO₂": {"is": "amorphous SiO₂ with 4.1 OH per nm²", "note": "This is one patch of 1.5 nm² of one glass, whose sites differ from each other and from other patches'. It has strained small rings, and hollows about 5 Å deep.", "slab's_band_edges_from_the_vacuum_eV": {"r²SCAN+rVV10": {"highest_filled": -8.15, "lowest_empty": -1.93}, "HSE06-D3(BJ)": {"highest_filled": -9.09, "lowest_empty": -1.75}}}}, "precursor_on_the_clean_surfaces": {"Ru(0001)": {"doubts": ["Some of these results are doubtful; see the notes after them."], "whole_molecule": {"held_by": "4 bonds between its Ta and the face's Ru and 3 bonds between its N and the face's Ru", "shortest_distances_Å": {"its Ta to the face's Ru": 2.51, "its N to the face's Ru": 2.11}, "its_most_stretched_bond": "Ta–N, by 14%", "bader_charge_of_the_bound_molecule_e": -0.28, "binding_energy_eV": {"r²SCAN+rVV10": -4.02, "rev-vdW-DF2": -3.28, "optB88-vdW": -3.32, "spread": "0.74 eV (18%)"}, "vibrations": "calculated", "desorption": {"log10_prefactor_per_second_at_250_C": 23.7, "log10_rate_constant_per_second": {"r²SCAN+rVV10": [-24.5, -15.2, -9.0], "rev-vdW-DF2": [-15.7, -8.1, -3.1], "optB88-vdW": [-16.1, -8.5]}}}, "fastest_reaction_by_r²SCAN+rVV10_at_250_C": {"equation": "Ta(NtBu)(NMe₂)₃ → C₁₀H₂₆N₄Ta* + H*, by C–H scission", "doubts": ["Some of these results are doubtful; see the notes after them."], "sort": "scission of one of its C–H bonds", "lengths_at_its_top_Å": {"C–H, parting": 1.5}, "bader_charge_of_the_gas's_atoms_at_its_end_e": -0.69, "reaction_energy_eV": {"r²SCAN+rVV10": -4.68, "rev-vdW-DF2": -3.8, "optB88-vdW": -3.63, "spread": "1.05 eV (22%)"}, "vibrations": "calculated and estimated", "log10_prefactor_per_second_at_250_C": 12.7, "notes_on_the_results": {"doubts": ["On its path the molecule comes near its periodic image, so the values include that contact."]}}, "other_reactions": [{"equation": "Ta(NtBu)(NMe₂)₃ → Ta(NtBu)(NMe₂)₂* + NMe₂*", "doubts": ["Some of these results are doubtful; see the notes after them."], "r²SCAN+rVV10": {"reaction_energy_eV": -4.38}, "notes_on_the_results": {"doubts": ["On its path the molecule comes near its periodic image, so the values include that contact."]}}, {"equation": "Ta(NtBu)(NMe₂)₃ → Ta(NMe₂)₃* + NtBu*", "doubts": ["Some of these results are doubtful; see the notes after them."], "r²SCAN+rVV10": {"reaction_energy_eV": -3.85}, "notes_on_the_results": {"doubts": ["At 250 °C its product mostly falls back.", "On its path the molecule comes near its periodic image, so the values include that contact."]}}], "notes_on_the_results": {"doubts": ["The bound molecule comes within 2.7 Å of its periodic image, so its energy includes that contact."]}}, "SiO₂": {"cell": "1.45 nm², 101 atoms before the gas, 1×1 k-points and 540 eV", "whole_molecule": {"held_by": "1 hydrogen bond between its N and the face's H", "shortest_distances_Å": {"its N to the face's H": 1.63}, "its_most_stretched_bond": "Ta–N, by 3%", "bader_charge_of_the_bound_molecule_e": 0.14, "binding_energy_eV": {"r²SCAN+rVV10": -1.41, "rev-vdW-DF2": -1.31, "optB88-vdW": -1.71, "HSE06-D3(BJ)": -1.52, "ωB97M-V": -1.38, "spread": "0.40 eV (28%)"}, "vibrations": "calculated", "desorption": {"log10_prefactor_per_second_at_250_C": 20.2, "log10_rate_constant_per_second": {"r²SCAN+rVV10": [4.3, 7.4, 9.4], "rev-vdW-DF2": [5.4, 8.3, 10.2], "optB88-vdW": [0.7, 4.4, 6.9], "HSE06-D3(BJ)": [2.9, 6.3, 8.5], "ωB97M-V": [4.6, 7.6, 9.6], "spread": [4.7, 3.9, 3.3]}}}, "fastest_reaction_by_r²SCAN+rVV10_at_250_C": {"equation": "O–H* + Ta(NtBu)(NMe₂)₃ → O–Ta(NtBu)(NMe₂)₂* + HNMe₂", "doubts": ["Some of these results are doubtful; see the notes after them."], "sort": "exchange of its NMe₂ with the face's O–H", "lengths_at_its_top_Å": {"O–H, parting": 1.55, "H–N, forming": 1.07, "Ta–O, forming": 3.28}, "reaction_energy_with_the_by_product_in_the_gas_eV": {"r²SCAN+rVV10": -1.34, "rev-vdW-DF2": -1.25, "optB88-vdW": -1.52, "HSE06-D3(BJ)": -1.52, "ωB97M-V": -1.43, "spread": "0.27 eV (20%)"}, "the_same_with_the_product_settled_to_a_lower_form_which_the_rates_do_not_use_eV": {"r²SCAN+rVV10": -1.51, "rev-vdW-DF2": -1.41, "optB88-vdW": -1.68, "HSE06-D3(BJ)": -1.66, "ωB97M-V": -1.52, "spread": "0.27 eV (18%)"}, "desorption_barrier_of_the_by_product_eV": {"r²SCAN+rVV10": 0.79, "rev-vdW-DF2": 0.67, "optB88-vdW": 0.79, "HSE06-D3(BJ)": 0.67, "ωB97M-V": 0.8, "spread": "0.13 eV (16%)"}, "vibrations": "calculated", "log10_prefactor_per_second_at_250_C": 12.2, "notes_on_the_results": {"doubts": ["Another proposed path, which might be lower, came to nothing in DFT.", "Its saddle is very loose, or another motion's."]}}, "other_reactions": [{"equation": "O–H* + Ta(NtBu)(NMe₂)₃ → O–Ta(NHtBu)(NMe₂)₃*", "r²SCAN+rVV10": {"reaction_energy_eV": -2.49}, "notes_on_the_results": {"doubts": ["No barrier was found."]}}]}}, "inhibitor_on_the_clean_surfaces": {"Ru(0001)": {"whole_molecule": {"held_by": "1 bond between its N and the face's Ru", "shortest_distances_Å": {"its N to the face's Ru": 2.35}, "its_most_stretched_bond": "Si–N, by 5%", "bader_charge_of_the_bound_molecule_e": 0.03, "binding_energy_eV": {"r²SCAN+rVV10": -1.45, "rev-vdW-DF2": -1.1, "optB88-vdW": -1.15, "spread": "0.35 eV (24%)"}, "vibrations": "calculated", "desorption": {"log10_prefactor_per_second_at_250_C": 18.7, "log10_rate_constant_per_second": {"r²SCAN+rVV10": [1.7, 5.0, 7.2], "rev-vdW-DF2": [5.9, 8.4], "optB88-vdW": [5.3, 7.9, 9.6]}}}, "fastest_reaction_by_r²SCAN+rVV10_at_250_C": {"equation": "SiMe₃(NMe₂) → C₅H₁₄NSi* + H*, by C–H scission", "doubts": ["Some of these results are doubtful; see the notes after them."], "sort": "scission of one of its C–H bonds", "lengths_at_its_top_Å": {"C–H, parting": 1.45}, "bader_charge_of_the_gas's_atoms_at_its_end_e": -0.6, "reaction_energy_eV": {"r²SCAN+rVV10": -2.25, "rev-vdW-DF2": -1.81, "optB88-vdW": -1.68, "spread": "0.57 eV (25%)"}, "vibrations": "calculated", "log10_prefactor_per_second_at_250_C": 12.0, "notes_on_the_results": {"doubts": ["Its reaction energy is that of a lower form of the product, to which no way was calculated."]}}, "other_reactions": [{"equation": "SiMe₃(NMe₂) → SiMe₃* + NMe₂*", "doubts": ["Some of these results are doubtful; see the notes after them."], "r²SCAN+rVV10": {"reaction_energy_eV": -2.14}, "notes_on_the_results": {"doubts": ["No path was found.", "On its path the molecule comes near its periodic image, so the values include that contact.", "Its reaction energy is that of a lower form of the product, to which no way was calculated."]}}]}, "SiO₂": {"cell": "1.45 nm², 101 atoms before the gas, 1×1 k-points and 540 eV", "whole_molecule": {"held_by": "1 hydrogen bond between its N and the face's H", "shortest_distances_Å": {"its N to the face's H": 1.61}, "its_most_stretched_bond": "Si–N, by 3%", "bader_charge_of_the_bound_molecule_e": 0.12, "binding_energy_eV": {"r²SCAN+rVV10": -1.08, "rev-vdW-DF2": -1.06, "optB88-vdW": -1.3, "HSE06-D3(BJ)": -1.18, "ωB97M-V": -1.06, "spread": "0.24 eV (22%)"}, "vibrations": "calculated", "desorption": {"log10_prefactor_per_second_at_250_C": 18.4, "log10_rate_constant_per_second": {"r²SCAN+rVV10": [6.5, 8.8, 10.3], "rev-vdW-DF2": [6.8, 9.0, 10.5], "optB88-vdW": [4.0, 6.7, 8.6], "HSE06-D3(BJ)": [5.4, 7.9, 9.6], "ωB97M-V": [6.9, 9.1, 10.6], "spread": [2.9, 2.4, 2.0]}}}, "fastest_reaction_by_r²SCAN+rVV10_at_250_C": {"equation": "O–H* + SiMe₃(NMe₂) → O–SiMe₃* + HNMe₂", "doubts": ["Some of these results are doubtful; see the notes after them."], "sort": "exchange of its NMe₂ with the face's O–H", "lengths_at_its_top_Å": {"O–H, parting": 2.16, "H–N, forming": 1.02, "Si–O, forming": 1.93}, "reaction_energy_with_the_by_product_in_the_gas_eV": {"r²SCAN+rVV10": -0.99, "rev-vdW-DF2": -0.92, "optB88-vdW": -1.02, "HSE06-D3(BJ)": -1.01, "ωB97M-V": -1.0, "spread": "0.10 eV (10%)"}, "desorption_barrier_of_the_by_product_eV": {"r²SCAN+rVV10": 0.51, "rev-vdW-DF2": 0.47, "optB88-vdW": 0.66, "HSE06-D3(BJ)": 0.54, "ωB97M-V": 0.54, "spread": "0.19 eV (37%)"}, "vibrations": "calculated", "log10_prefactor_per_second_at_250_C": 12.1, "notes_on_the_results": {"doubts": ["An approximate top stands in for its transition state, so its rate is rough.", "Its top is a saddle that a separate search of ours found, and wasn't converged again here."]}}}}, "inhibitor_layers": {"Ru(0001)": {"form": "a layer of SiC₅H₁₄N from SiMe₃(NMe₂), held by C–Ru and N–Ru bonds (SiMe₃(NMe₂) → SiC₅H₁₄N* + ½ H₂)", "molecules_in_the_cell": 3, "molecules_per_nm2": 1.9, "height_Å": 5.4, "bonds_to_the_face": {"C–Ru": {"for_each_molecule": 3.0, "mean_Å": 2.33}, "N–Ru": {"for_each_molecule": 1.0, "mean_Å": 2.34}}, "share_of_the_face_hidden_from_above": 0.8, "widest_opening_from_above_Å": 1.8, "widest_opening_with_one_missing_Å": 7.6, "energy_of_adding_the_first_eV": {"r²SCAN+rVV10": -1.65, "rev-vdW-DF2": -1.35, "optB88-vdW": -1.29, "spread": "0.36 eV (22%)"}, "loss_by_heat": {"equation": "C₅H₁₄NSi* → CH₂* + C₄H₁₂NSi*", "doubts": ["Only the scission of one of each molecule's Si–C bonds was searched. Its other bonds may part far sooner.", "Some of these results are doubtful; see the notes after them."], "reaction_energy_eV": {"r²SCAN+rVV10": -0.73, "rev-vdW-DF2": -0.68, "optB88-vdW": -0.59, "spread": "0.14 eV (19%)"}, "vibrations": "calculated and estimated", "log10_rate_of_crossing_its_top_per_molecule_per_second": {"r²SCAN+rVV10": [10.1, 10.6, 11.0], "rev-vdW-DF2": [10.3, 10.8, 11.1], "optB88-vdW": [9.4, 10.1, 10.5], "spread": [0.9, 0.7, 0.6]}, "notes_on_the_results": {"doubts": ["By r²SCAN+rVV10 at 250 °C its product mostly falls back, so its rate of crossing is an upper limit on its decomposing by this path.", "Another proposed path, which might be lower, came to nothing in DFT.", "In C₅H₁₄NSi* → CH₂* + C₄H₁₂NSi* nothing was followed to the gas. Its products were reached by no joined path, and may still lie far above their lowest places. So the molecule may decompose nearly as fast as it crosses that top.", "Its reaction energy is that of a lower form of the product, to which no way was calculated."]}}, "loss_by_NH₃": {"equation": "C₅H₁₄NSi* + NH₃ → SiMe₃(NMe₂) + NH₂*", "doubts": ["Some of these results are doubtful; see the notes after them."], "reaction_energy_with_the_by_product_in_the_gas_eV": {"r²SCAN+rVV10": 0.57, "rev-vdW-DF2": 0.37, "optB88-vdW": 0.4, "spread": "0.20 eV (35%)"}, "vibrations": "calculated", "log10_rate_per_molecule_per_second": {"r²SCAN+rVV10": [-5.3, -3.8, -2.8], "rev-vdW-DF2": [-6.5, -4.8, -3.6], "optB88-vdW": [-5.7, -3.0]}, "notes_on_the_results": {"doubts": ["The layer is crowded, in that its weakest molecule gains 0.4 eV less than a lone one in r²SCAN+rVV10. Any one molecule's loss can relieve that, so a fast loss may only thin the layer."]}}}, "SiO₂": {"form": "a layer of SiC₃H₉ from SiMe₃(NMe₂), held by Si–O bonds, in place of some of the face's H (SiMe₃(NMe₂) + H* → SiC₃H₉* + C₂H₇N)", "molecules_in_the_cell": 4, "molecules_per_nm2": 2.8, "height_Å": 3.1, "bonds_to_the_face": {"Si–O": {"for_each_molecule": 1.0, "mean_Å": 1.67}}, "share_of_the_face_hidden_from_above": 0.79, "widest_opening_from_above_Å": 3.2, "widest_opening_with_one_missing_Å": 5.1, "face's_protons_left_in_the_cell": {"O–H": 2}, "energy_of_adding_the_first_eV": {"r²SCAN+rVV10": -1.06, "rev-vdW-DF2": -0.97, "optB88-vdW": -1.11, "HSE06-D3(BJ)": -1.12, "ωB97M-V": -1.06, "spread": "0.15 eV (14%)"}, "loss_by_heat": {"equation": "C₃H₉OSi* + H* → C₃H₁₀OSi", "doubts": ["Some of these results are doubtful; see the notes after them."], "reaction_energy_with_the_by_product_in_the_gas_eV": {"r²SCAN+rVV10": 2.16, "rev-vdW-DF2": 1.95, "optB88-vdW": 2.21, "HSE06-D3(BJ)": 2.31, "ωB97M-V": 2.17, "spread": "0.36 eV (17%)"}, "vibrations": "calculated and estimated", "log10_rate_per_molecule_per_second": {"r²SCAN+rVV10": [-5.6, -1.4, 1.1], "rev-vdW-DF2": [-3.7, -0.4, 1.9], "optB88-vdW": [-6.0, -1.5, 1.2], "HSE06-D3(BJ)": [-7.2, -2.5, 0.2], "ωB97M-V": [-5.7, -1.7, 0.8], "spread": [3.5, 2.1, 1.7]}, "notes_on_the_results": {"doubts": ["Its top has no imaginary vibration among the atoms that were moved, so it's very flat, or needs more of the face to move.", "A path with a saddle 0.28 eV lower was passed over, for its poorer product or its other stages.", "The step C₃H₉OSi* + H* → C₃H₁₀OSi uses up a cell's 2 remaining acidic H, so by itself it can take at most 2 of its 4 molecules, and only thins the layer.", "The layer is crowded, in that its weakest molecule gains 0.4 eV less than a lone one in r²SCAN+rVV10. Any one molecule's loss can relieve that, so a fast loss may only thin the layer."]}}, "loss_by_NH₃": {"equation": "C₃H₉Si* + NH₃ → C₃H₁₁NSi + H*", "doubts": ["Some of these results are doubtful; see the notes after them."], "reaction_energy_with_the_by_product_in_the_gas_eV": {"rev-vdW-DF2": 1.04, "optB88-vdW": 1.29, "HSE06-D3(BJ)": 1.15, "ωB97M-V": 1.1}, "vibrations": "calculated", "log10_rate_per_molecule_per_second": {"optB88-vdW": [-10.6, -8.4, -6.9], "HSE06-D3(BJ)": [-11.3, -8.9, -7.3], "ωB97M-V": [-11.2, -8.9, -7.3]}, "notes_on_the_results": {"doubts": ["The layer is crowded, in that its weakest molecule gains 0.4 eV less than a lone one in r²SCAN+rVV10. Any one molecule's loss can relieve that, so a fast loss may only thin the layer."]}}}}, "precursor_on_a_full_layer": {"Ru(0001)": {"note": "These take the layer as given, though r²SCAN+rVV10 doesn't show it to stay at 150 or 250 or 350 °C.", "cell": "1.57 nm², with 163 atoms in the slab and its layer, 2×2 k-points and a cutoff of 510 eV", "not_searched": ["The clean face's reaction Ta(NtBu)(NMe₂)₃ → Ta(NMe₂)₃* + NtBu* wasn't searched here."], "whole_molecule": {"held_by": "no bond or hydrogen bond, going by distances", "shortest_distances_Å": {"its Ta to an inhibitor's H": 3.3}, "height_of_its_Ta_above_the_undisturbed_layer's_highest_heavy_atom_Å": 3.0, "bader_charge_of_the_bound_molecule_e": 0.01, "binding_energy_eV": {"r²SCAN+rVV10": -0.77, "rev-vdW-DF2": -0.66, "optB88-vdW": -0.96, "spread": "0.30 eV (39%)"}, "vibrations": "estimated", "desorption": {"log10_rate_constant_per_second": {"r²SCAN+rVV10": [11.9, "at once", "at once"], "rev-vdW-DF2": ["at once", "at once", "at once"], "optB88-vdW": [9.6, 11.6, 12.9]}}}, "fastest_reaction_by_r²SCAN+rVV10_at_250_C": {"equation": "Ta(NtBu)(NMe₂)₃ → C₁₀H₂₆N₄Ta* + H*, by C–H scission", "doubts": ["Some of these results are doubtful; see the notes after them."], "sort": "scission of one of its C–H bonds", "lengths_at_its_top_Å": {"C–H, parting": 1.6}, "reaction_energy_eV": {"r²SCAN+rVV10": 0.05, "rev-vdW-DF2": 0.4, "optB88-vdW": 0.0, "spread": "0.40 eV"}, "vibrations": "estimated", "log10_prefactor_per_second_at_250_C": 11.9, "notes_on_the_results": {"doubts": ["By r²SCAN+rVV10 at 250 °C its H could return within a second, so its rate holds only if that H is carried off.", "Its saddle wasn't followed down to the reactants and the products.", "The search moved inhibitors by up to 2.0 Å across the face, and the energies include that. No barrier to those moves was calculated, so the layer may block more than this shows."]}}}, "SiO₂": {"note": "These take the layer as given, though r²SCAN+rVV10 doesn't show it to stay at 350 °C.", "cell": "1.45 nm², with 149 atoms in the slab and its layer, 1×1 k-points and a cutoff of 540 eV", "whole_molecule": {"held_by": "no bond or hydrogen bond, going by distances", "shortest_distances_Å": {"its Ta to an inhibitor's H": 3.14}, "height_of_its_Ta_above_the_undisturbed_layer's_highest_heavy_atom_Å": 2.9, "bader_charge_of_the_bound_molecule_e": 0.01, "binding_energy_eV": {"r²SCAN+rVV10": -0.67, "rev-vdW-DF2": -0.59, "optB88-vdW": -0.94, "HSE06-D3(BJ)": -0.76, "ωB97M-V": -0.79, "spread": "0.35 eV (52%)"}, "vibrations": "estimated", "desorption": {"log10_rate_constant_per_second": {"r²SCAN+rVV10": ["at once", "at once", "at once"], "rev-vdW-DF2": ["at once", "at once", "at once"], "optB88-vdW": [11.9, 13.1], "HSE06-D3(BJ)": [12.0, "at once", "at once"], "ωB97M-V": [11.7, "at once", "at once"]}}}, "other_reactions": [{"equation": "O–H* + Ta(NtBu)(NMe₂)₃ → O–Ta(NHtBu)(NMe₂)₃*", "r²SCAN+rVV10": {"reaction_energy_eV": 1.03}, "notes_on_the_results": {"doubts": ["At 250 °C its product mostly falls back."]}}]}}, "precursor_on_a_layer_with_one_molecule_missing": {"Ru(0001)": {"note": "These take the layer as given, though r²SCAN+rVV10 doesn't show it to stay at 150 or 250 or 350 °C.", "cell": "1.57 nm², with 142 atoms in the slab and its layer, 2×2 k-points and a cutoff of 510 eV", "not_searched": ["No further reaction was searched, since in the learned potential the precursor reacts freely with the face itself."], "whole_molecule": {"held_by": "bonding of its Ta to the face's Ru and bonding of its N to the face's Ru", "shortest_distances_Å": {"its N to the face's Ru": 2.2, "its Ta to the face's Ru": 2.93}, "height_of_its_Ta_above_the_undisturbed_layer's_highest_heavy_atom_Å": -1.8, "bader_charge_of_the_bound_molecule_e": -0.09, "binding_energy_eV": {"r²SCAN+rVV10": -2.4, "rev-vdW-DF2": -1.75, "optB88-vdW": -1.94, "spread": "0.65 eV (27%)"}, "vibrations": "estimated", "desorption": {"log10_prefactor_per_second_at_250_C": 23.9, "log10_rate_constant_per_second": {"r²SCAN+rVV10": [-4.7, 0.8, 4.5], "rev-vdW-DF2": [3.0, 7.0, 9.7], "optB88-vdW": [0.7, 5.1, 8.1], "spread": [7.7, 6.2, 5.2]}}}, "fastest_reaction_by_r²SCAN+rVV10_at_250_C": {"equation": "Ta(NtBu)(NMe₂)₃ → Ta(NtBu)(NMe₂)₂* + NMe₂*", "doubts": ["Some of these results are doubtful; see the notes after them."], "sort": "scission of its Ta–NMe₂ bond", "lengths_at_its_top_Å": {"Ta–N, parting": 2.4}, "reaction_energy_eV": {"r²SCAN+rVV10": -2.27, "rev-vdW-DF2": -1.61, "optB88-vdW": -1.8, "spread": "0.66 eV (29%)"}, "vibrations": "estimated", "log10_prefactor_per_second_at_250_C": 12.6, "notes_on_the_results": {"doubts": ["By r²SCAN+rVV10 at 250 °C its product mostly falls back, so its rate rests on the assumed further step, and would be higher if that is quicker, as when its parts move apart on the metal or one of them desorbs.", "Its saddle wasn't followed down to the reactants and the products."]}}}, "SiO₂": {"note": "These take the layer as given, though r²SCAN+rVV10 doesn't show it to stay at 350 °C.", "cell": "1.45 nm², with 137 atoms in the slab and its layer, 1×1 k-points and a cutoff of 540 eV", "whole_molecule": {"held_by": "no bond or hydrogen bond, going by distances", "shortest_distances_Å": {"its H to an inhibitor's H": 2.23}, "height_of_its_Ta_above_the_undisturbed_layer's_highest_heavy_atom_Å": 1.9, "bader_charge_of_the_bound_molecule_e": 0.01, "binding_energy_eV": {"r²SCAN+rVV10": -0.76, "rev-vdW-DF2": -0.69, "optB88-vdW": -1.07, "HSE06-D3(BJ)": -0.89, "ωB97M-V": -0.87, "spread": "0.38 eV (50%)"}, "vibrations": "estimated", "desorption": {"log10_rate_constant_per_second": {"r²SCAN+rVV10": [12.0, "at once", "at once"], "rev-vdW-DF2": [12.9, "at once", "at once"], "optB88-vdW": [8.3, 10.5, 12.0], "HSE06-D3(BJ)": [10.5, 12.3, "at once"], "ωB97M-V": [10.7, 12.5, "at once"], "spread": [4.6, null, null]}}}, "fastest_reaction_by_r²SCAN+rVV10_at_250_C": {"equation": "O–H* + Ta(NtBu)(NMe₂)₃ → O–Ta(NtBu)(NMe₂)₂* + HNMe₂", "doubts": ["Some of these results are doubtful; see the notes after them."], "sort": "exchange of its NMe₂ with the face's O–H", "lengths_at_its_top_Å": {"O–H, parting": 1.25, "H–N, forming": 1.25, "Ta–O, forming": 3.82}, "reaction_energy_with_the_by_product_in_the_gas_eV": {"r²SCAN+rVV10": -0.88, "rev-vdW-DF2": -0.69, "optB88-vdW": -1.08, "HSE06-D3(BJ)": -0.95, "ωB97M-V": -1.06, "spread": "0.39 eV (44%)"}, "desorption_barrier_of_the_by_product_eV": {"r²SCAN+rVV10": 0.76, "rev-vdW-DF2": 0.63, "optB88-vdW": 0.8, "HSE06-D3(BJ)": 0.63, "ωB97M-V": 0.83, "spread": "0.20 eV (26%)"}, "vibrations": "calculated and estimated", "log10_prefactor_per_second_at_250_C": 12.2, "notes_on_the_results": {"doubts": ["Other bonds changed too, or an inhibitor was pushed up, and the energies include that."]}}, "other_reactions": [{"equation": "O–H* + Ta(NtBu)(NMe₂)₃ → O–Ta(NHtBu)(NMe₂)₃*", "r²SCAN+rVV10": {"reaction_energy_eV": -1.29}, "notes_on_the_results": {"doubts": ["At 250 °C its product mostly falls back."]}}]}}, "comparison": {"about": "These are calculated steps on ideal slabs, and no forecast of whether or where a film grows, even where the methods agree. A rule that we built on such steps called 22 of 50 published cases of selective deposition rightly (44%), where always saying “no selectivity” gets 25. What follows comes from the same states as the rates above. The precursor's uptake is how often an empty site gains it for at least a second. Where the bound molecule stays that long, every collision is assumed to count, less any that a calculated saddle before that state turns back. Otherwise it's the collisions times the chance of its likeliest reaction that leaves its central atom there. It has a range where a product can fall back or carry that atom off, or where the whole molecule, if it ignored its neighbours, would fill most sites but leaves within a second, as the further step that uses that state up takes a second or no time. Where r²SCAN+rVV10 has a by-product leave within that second, its calculated exit is the further step, and gives no range. By our own criterion the inhibitor stays where a lone molecule takes the layer's form within 100 s at 100 Pa, and then can't return to the gas within a second. A form that loses an H to a metal, or an acidic one to a bare metallic nitride's N or a metal's adsorbed O (whose hop to the metal is assumed), stays instead unless it's over 0.2 eV uphill in free energy, with that H adsorbed or gone as H₂ at 0.1 Pa, and always where we lack the H's energy. The layer is then taken to be complete, unless heat removes one of its molecules, or takes one over the top of a scission on a metal (other than a β hydrogen's), within a second, which may only thin it, and the precursor then has no rate. Nor has it where a form that wouldn't last crosses such a top, or loses one of two fragments other than H, sooner than it returns to the gas. Otherwise, where no form stays the surface is taken to be clean, though a few molecules may still break there, and where only another form does, whose layer wasn't calculated, the precursor has no rate. A layer is full by our own cut-off on what a further molecule gains, and a missing molecule's site is as it was before the inhibitor came. Further bonds, cross-links and reactions of a molecule's leftover ligands are left out, and only a few sorts of loss were searched. A form that has given off a by-product is assumed not to return, though on a hydroxylated oxide it might, by taking a neighbouring OH's proton.", "the_inhibitor's_fate": {"Ru(0001)": {"note": "These leave out a possible way of decomposing, which wasn't searched.", "r²SCAN+rVV10": ["thins or decomposes", "thins or decomposes", "thins or decomposes"], "rev-vdW-DF2": ["thins or decomposes", "thins or decomposes", "thins or decomposes"], "optB88-vdW": ["thins or decomposes", "thins or decomposes", "thins or decomposes"]}, "SiO₂": {"r²SCAN+rVV10": ["stays", "stays", "is thinned by heat"], "rev-vdW-DF2": ["stays", "stays", "is thinned by heat"], "optB88-vdW": ["stays", "stays", "is thinned by heat"], "HSE06-D3(BJ)": ["stays", "stays", "is thinned by heat"], "ωB97M-V": ["stays", "stays", "is thinned by heat"]}}, "log10_of_the_precursor's_uptake_on_Ru(0001)_over_that_on_SiO₂": {"without the inhibitor": {"r²SCAN+rVV10": [0.0, 0.0, 0.1], "rev-vdW-DF2": [0.0, 0.0, 0.1], "optB88-vdW": [0.0, 0.0, 0.0], "spread": [0.0, 0.0, 0.1]}}, "at_250_C": {"the inhibitor": "By r²SCAN+rVV10, on Ru(0001) the inhibitor thins or decomposes, and on SiO₂ it stays. On Ru(0001) heat breaks up a better-held molecule of the layer in very roughly 10^-11 s (C₅H₁₄NSi* → CH₂* + C₄H₁₂NSi*, -0.7 eV), though its fragments may rejoin. What that leaves can differ from the calculated gap. On SiO₂ the inhibitor's own barrier is rough, as its top is no saddle. On SiO₂ heat removes a better-held molecule of the layer in very roughly 10^1 s (C₃H₉OSi* + H* → C₃H₁₀OSi, +2.2 eV), but that uses up the acidic H, and so only thins it. What that leaves can differ from the calculated gap. On SiO₂ one more molecule would still lower the free energy, by about 0.5 eV. On SiO₂ our full layer is denser than most measured trimethylsilyl layers on silica, so a real one may block far less.", "without the inhibitor": "By r²SCAN+rVV10, on Ru(0001) the precursor binds by 4.0 eV and stays, and is assumed to be taken up at every collision, which is an upper limit, as any barrier on its way in is left out. On SiO₂ the precursor is taken up by reacting (O–H* + Ta(NtBu)(NMe₂)₃ → O–Ta(NtBu)(NMe₂)₂* + HNMe₂), at about 10^4 s⁻¹. Its calculated uptake is within tenfold on the two by all 3 methods. It's over 1 s⁻¹ on both by all 3 methods."}}, "run_times": {"about": "Measured hours of all the calculations that this pair draws on, most of which other records share. A card is a GPU.", "programs": ["dft", "dft", "PET-MAD-S 1.6.0", "dft-python", "simple-dftd3 1.7"], "r²SCAN+rVV10": {"core_hours": 2272.74}, "rev-vdW-DF2": {"core_hours": 206.87}, "optB88-vdW": {"core_hours": 210.91}, "HSE06-D3(BJ)": {"core_hours": 62.64, "card_hours": 0.14}, "ωB97M-V": {"core_hours": 275.03, "card_hours": 0.24}, "searches, and other runs": {"core_hours": 797.95, "card_hours": 0.28}}}